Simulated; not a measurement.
{"material": "amorphous Si₇₆Ba₁₇B₇ oxide", "nominal_atomic_percent": {"B": 2.5, "Ba": 6.08, "O": 64.22, "Si": 27.19}, "how_its_cells_were_made": "The learned potential PET-MAD-S 1.6 cooled 6 melts of about 99 atoms (starting temperature 4300 to 4500 K) at 120 K/ps, with its pressure corrected to DFT's, to 45% of their starting temperature, and then to 300 K in a few ps. VASP, in r²SCAN+rVV10 without spin, then relaxed each glass's atoms and volume at 0 K. Springs kept the hot anions from pairing. So fast a quench leaves more disorder than a real glass has, and the composition may really crystallise or unmix.", "cell": "Number 6 of 6. One cell's values scatter about the glass's.", "atoms_in_the_cell": {"B": 2, "Ba": 6, "O": 63, "Si": 27}, "structure": {"method": "A learned potential's quench, last relaxed in r²SCAN+rVV10 by our DFT code.", "cubic_cell_side_angstrom": 11.405, "positions_angstrom": {"B": [[3.03, 4.49, 0.98], [0.07, 5.34, 8.48]], "Ba": [[4.72, 1.72, 4.46], [9.07, 9.0, 0.81], [9.76, 8.22, 8.13], [2.38, 7.83, 3.09], [8.16, 4.01, 4.93], [6.38, 8.79, 5.22]], "O": [[0.13, 10.72, 8.03], [0.66, 1.56, 6.68], [9.52, 10.68, 3.4], [9.96, 1.88, 0.69], [8.14, 3.59, 1.27], [0.61, 4.01, 8.03], [3.76, 5.18, 1.88], [5.41, 10.96, 0.65], [3.44, 10.33, 9.69], [7.18, 0.98, 10.8], [10.46, 6.03, 5.24], [11.09, 10.74, 5.49], [7.09, 8.4, 2.45], [4.11, 4.34, 4.37], [4.8, 1.84, 10.23], [9.65, 8.56, 4.92], [0.96, 10.41, 10.53], [0.18, 3.45, 10.99], [2.92, 3.48, 9.41], [0.44, 3.84, 5.4], [11.02, 1.17, 9.77], [9.27, 3.09, 9.71], [4.4, 9.72, 7.33], [0.59, 5.74, 9.77], [5.81, 6.78, 0.67], [3.63, 8.87, 5.02], [5.17, 6.71, 3.26], [8.08, 8.14, 10.13], [7.73, 4.31, 7.78], [6.51, 6.22, 9.56], [0.44, 6.42, 7.58], [10.91, 5.76, 0.78], [10.0, 5.32, 8.49], [3.01, 5.75, 7.83], [7.77, 0.0, 1.75], [5.08, 4.21, 8.17], [2.86, 10.44, 0.88], [6.05, 2.02, 1.54], [6.14, 4.32, 2.7], [5.82, 11.15, 8.91], [2.21, 8.25, 7.17], [8.89, 1.84, 3.17], [3.37, 3.22, 0.59], [10.24, 3.93, 2.6], [4.25, 11.13, 3.06], [0.66, 5.54, 3.28], [7.13, 0.2, 4.4], [0.27, 9.12, 3.33], [7.92, 6.56, 4.88], [9.7, 6.64, 2.87], [2.19, 10.79, 6.36], [6.23, 3.03, 6.07], [9.86, 3.06, 7.05], [9.88, 10.1, 9.96], [5.44, 8.61, 9.54], [4.52, 8.75, 1.81], [6.72, 2.12, 8.48], [7.23, 8.04, 7.63], [2.38, 1.16, 10.7], [4.12, 5.62, 10.24], [6.04, 4.28, 11.38], [1.79, 6.23, 5.46], [1.92, 5.14, 0.55]], "Si": [[0.1, 3.08, 6.83], [6.58, 0.63, 0.86], [5.76, 7.68, 2.03], [8.25, 0.29, 3.31], [2.45, 10.94, 10.81], [6.36, 3.42, 7.59], [3.76, 4.79, 8.88], [0.55, 5.0, 11.15], [9.35, 2.75, 1.9], [0.68, 11.33, 6.63], [6.53, 3.57, 1.31], [6.86, 7.8, 9.17], [4.78, 9.92, 8.91], [6.12, 1.16, 9.59], [10.43, 2.38, 10.61], [4.75, 5.11, 3.18], [10.71, 5.48, 2.35], [4.28, 10.38, 1.7], [10.59, 9.79, 4.25], [0.52, 5.38, 4.91], [1.94, 6.67, 7.06], [3.35, 2.43, 10.57], [3.09, 9.41, 6.4], [9.36, 7.01, 4.47], [9.2, 3.94, 8.32], [5.64, 5.78, 10.83], [11.14, 10.96, 9.61]]}}, "density": {"method": "The volume that VASP's r²SCAN+rVV10 gave after the learned potential's quench.", "known_error": "It was 4% from the measured density (root mean square) in 45 oxide glasses and dense films.", "g_per_cm3": 2.92}, "thermal_conductivity": {"method": "Calculated by the harmonic theory of Allen and Feldman, in r²SCAN+rVV10 without spin, by our plane-wave PAW DFT code. That relaxed the cell's atoms again at its volume, to 0.003 eV/Å, and found its force constants by perturbation theory, at 500 eV and Γ. They were interpolated to 4×4×4 wavevectors, with the long-ranged forces of the Born charges. A mode's diffusivity sums its couplings to the others by the heat flux, and we gave that sum's delta function a Gaussian's standard deviation of 1.5 meV, which is four spacings of the lower half of the modes. The modes have Bose–Einstein statistics, and the structure is frozen at every temperature. Anharmonicity, the long free paths of sound waves, any electrons' heat and a film's interfaces are left out.", "known_error": "It usually reads low, and it failed its check on films. For about 55 bulk oxide glasses at room temperature, it gave a median 0.8 of the measured value, and 0.65 to 1.1 for eight in ten. About a quarter of those were measured as diffusivities, which we multiplied by our own heat capacities. For 19 oxide and nitride films the median was 0.8 too, but that range was 0.5 to 1.6, and it predicted the changes between one laboratory's films no better than assuming none. In–Zn and In–Ga–Zn oxides read 0.45 to 0.75, and no oxide of Hf or Zr could be checked. Other temperatures are nearly unchecked, and the cold values can be much lower still, as Si₃N₄'s was at 100 K.", "at_300_k_w_per_m_k": 0.712, "along_x_y_and_z_at_300_k_w_per_m_k": [0.635, 0.866, 0.635], "by_temperature_w_per_m_k": {"100 K": 0.366, "150 K": 0.5, "200 K": 0.593, "250 K": 0.661, "300 K": 0.712, "400 K": 0.783, "500 K": 0.828, "600 K": 0.857}}, "dielectric_response": {"method": "Perturbation theory in r²SCAN+rVV10 by our DFT code, on a shifted 2×2×2 mesh, with the ions' part from the harmonic modes at Γ. One soft mode can dominate that part in a cell.", "known_error": "These weren't themselves checked against measurements. In 356 oxide cells both constants were a median 2% above those of a method in VASP, whose static constant erred by about 25% against measured oxides. That one was 1.6 to 1.8 times too high for five of nine films with much La or Zr, and only 0.4 to 0.6 of the four highest measured constants, those of Nb₂O₅, SrTa₂O₆, LaLuO₃ and a bismuth borate.", "electronic_dielectric_constant": 2.37, "static_dielectric_constant": 6.1, "mean_born_charges_e": {"B": 2.36, "Ba": 2.58, "O": -1.69, "Si": 3.19}}, "run_times": ["r²SCAN+rVV10 relaxation, perturbation theory with a field and Allen–Feldman sums in our DFT code (98 atoms): 431 s on 16 vCPUs (AMD EPYC)."]}